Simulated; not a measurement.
{"formula": "Ca2PbGeCl8", "space_group": "P2/m", "property": "relaxed structure and formation energy", "method": {"name": "r²SCAN+rVV10", "program": "dft"}, "notes": ["A learned potential took the relaxation's first steps, and DFT finished it. No distortion of lower symmetry was looked for, except any that an order of spins or orbitals brings, so the crystal may be unstable against one.", "The values with spin–orbit coupling rest on a further run, with no atom moved. All the others leave it out. In our tests on four compounds of Pb, formation energies lay 0.12 eV per atom below measured enthalpies on average without the coupling, and 0.03 below with it.", "The hull is built from a list of measured and predicted phases of these elements, in the same method. Most of those were relaxed by a learned potential and then loosely by DFT, which in a few left the potential's cell as it was.", "Without spin–orbit coupling, which lowers free atoms of Tl, Pb, Bi and Po, the cohesive energy is too high.", "A label such as Cl1 counts that element's sites, in the structure's order.", "The formation energy is relative to fcc Ca, fcc Pb, diamond Ge and Cl₂ molecules.", "Our list of phases has no other structure of this formula, so none was compared.", "Without spin–orbit coupling, the gap in r²SCAN+rVV10 of a halide of Tl or Pb is typically about 10% too narrow.", "With spin–orbit coupling a gap in r²SCAN+rVV10 is usually too narrow, so it needn't be nearer the real one than the gap without."], "values": {"formation_energy_eV_per_atom": -1.955, "energy_above_hull_meV_per_atom": 56, "cohesive_energy_eV_per_atom": 3.8, "band_gap_eV": 3.51, "gap_is_direct": true, "least_direct_gap_eV": 3.51, "density_g_per_cm3": 3.2, "volume_Å3_per_atom": 27.82, "magnetic_order": "none", "formation_energy_with_spin_orbit_eV_per_atom": -1.928, "band_gap_with_spin_orbit_eV": 3.15, "least_direct_gap_with_spin_orbit_eV": 3.15, "dimensions_of_bonding": 3, "is_polar": false, "nearest_neighbours_Å": {"Ge–Cl": 2.67, "Ca–Cl": 2.73, "Pb–Cl": 2.86}, "neighbours": {"Ca": "6 Cl (4 at 2.73 and 2 at 2.74 Å) [CaCl₆ octahedron, angles 78 to 99°]", "Pb": "6 Cl (2 at 2.86 and 4 at 2.88 Å) [PbCl₆ octahedron, angles 79 to 101°]", "Ge": "6 Cl (4 at 2.67 and 2 at 2.70 Å) [GeCl₆ octahedron]", "Cl1": "2 Ca at 2.73 Å and 1 Pb at 2.86 Å", "Cl2": "1 Ge at 2.70 Å and 2 Ca at 2.74 Å", "Cl3": "1 Ge at 2.67 Å, 1 Ca at 2.73 Å and 1 Pb at 2.88 Å"}, "lowest_mixture_of_other_formulas": [{"formula": "CaCl2", "space_group": "Pbca", "share_of_atoms": 0.5, "formation_energy_eV_per_atom": -2.808, "structure_is_by_analogy": true}, {"formula": "PbCl2", "space_group": "Pnma", "share_of_atoms": 0.25, "formation_energy_eV_per_atom": -1.464, "structure_is_from": "the Materials Project"}, {"formula": "GeCl4", "space_group": "P2_1/c", "share_of_atoms": 0.208, "formation_energy_eV_per_atom": -1.155, "structure_is_from": "the Materials Project"}, {"formula": "Ge", "share_of_atoms": 0.042}], "energy_above_that_mixture_meV_per_atom": 56}, "structure": {"cell": {"a": 6.202, "b": 8.291, "c": 6.491, "beta": 90.1}, "sites": [["Ca", "2i", 0, 0.2566, 0], ["Pb", "1g", 0.5, 0, 0.5], ["Ge", "1h", 0.5, 0.5, 0.5], ["Cl", "2m", 0.236, 0, 0.1386], ["Cl", "2n", 0.2462, 0.5, 0.1617], ["Cl", "4o", 0.2524, 0.2675, 0.6558]], "relaxed_in": "r²SCAN+rVV10", "before_relaxation": {"source": "a calculated one from the Alexandria database", "space_group": "P2/m", "cell": {"a": 6.374, "b": 8.442, "c": 6.597, "beta": 90.21}, "sites": [["Ca", "2i", 0, 0.2568, 0], ["Pb", "1g", 0.5, 0, 0.5], ["Ge", "1h", 0.5, 0.5, 0.5], ["Cl", "2m", 0.2172, 0, 0.1552], ["Cl", "2n", 0.2279, 0.5, 0.1757], ["Cl", "4o", 0.2714, 0.2671, 0.6716]]}}, "notes_on_the_results": {"notes": ["Through its 6 Cl, Ca shares edges with 2 Ca, and corners with 4 Pb and 4 Ge. Through its 6 Cl, Pb shares edges with 2 Ge, and corners with 8 Ca. Through its 6 Cl, Ge shares edges with 2 Pb, and corners with 8 Ca.", "The CaCl₂ in the mixture lies 10 meV per atom below a measured form, which is in space group Pnnm (COD 1011280).", "No moments survive from a start with parallel spins.", "The band gap is direct, at the zone-boundary point k = (0.5, 0, 0). Here k is in the reciprocal axes of the conventional cell."], "on_the_method": {"known_error": "On compounds with a large volume per atom in our tests, it missed measured formation enthalpies by 0.06 eV per atom and volumes by 1.7% on average. Its competing phases and elements may have used any of our builds. Put on one zero, their energies agreed within 0.13 meV per atom in nine of ten, but about one magnetic run in fifty ended in another state."}}, "run_times": {"relaxation_and_ground_state": ["The learned potential PET-MAD, first guess at the structure, which DFT may not use (12 atoms): 9 s on 4 vCPUs (AMD EPYC).", "r²SCAN+rVV10 single point, 2 runs (12 atoms): 12 s (24 k-points) and 28 s (36 k-points, spin-polarised) on 4 vCPUs (Intel Xeon).", "r²SCAN+rVV10 single point (12 atoms, 108 k-points): 13 s on 16 vCPUs (Intel Xeon).", "r²SCAN+rVV10 relaxation (12 atoms, 36 k-points, 6 steps): 12 s on 16 vCPUs (Intel Xeon).", "r²SCAN+rVV10 single point with band energies (12 atoms, 36 k-points, bands at 75 k-points): 19 s on 16 vCPUs (Intel Xeon).", "r²SCAN+rVV10 single point with band energies (12 atoms, 36 k-points, bands at 5 k-points): 15 s on 4 vCPUs (Intel Xeon).", "r²SCAN+rVV10+SOC single point with band energies, 2 runs (12 atoms, 24 k-points): 12 s (bands at 10 k-points) and 28 s (with a search for the band edges over many further k-points) on 16 vCPUs (Intel Xeon).", "Together these used 27 vCPU-minutes."]}}